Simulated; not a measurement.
{"step": "Ni(iPr-amd)* → Ni* + iPr-amd*", "abbreviations": {"iPr-amd": "N,N'-diisopropylacetamidinate, C8H17N2"}, "face": "NiAl(110)", "about": "Part of a network of reactions for the thermal atomic layer deposition of NiAl on itself. The slab was cut from the crystal at rev-vdW-DF2's lattice (a = 2.881 Å), and is 6.2 Å thick, with its lowest 50% of atoms held and Al and Ni outermost. In rev-vdW-DF2 it had the lowest surface energy of 8 endings of 5 low-index faces that aren't polar, each in its smallest cell, at chemical potentials midway between those of the film's equilibria with its two neighbouring solids. In rev-vdW-DF2's tests of this slab with Cl, CO and an adatom, a finer k-mesh than the energies' moved an energy of adsorption by up to 0.02 eV (1.2%), a wider cell (where the site was the same) by 0.01 eV (1.1%), and more held layers by 0.04 eV (2.9%), where the percentages are of those energies' mean size.", "method": "Plane-wave PAW DFT in our DFT code. rev-vdW-DF2 made the structures and vibrations, from starts that learned potentials proposed, and r²SCAN+rVV10, optB88-vdW and RPBE are single points on those structures. optB88-vdW is close kin to rev-vdW-DF2, so their agreement shows little, and RPBE has no dispersion, so it binds large fragments too weakly. A star marks what is adsorbed. Each fragment is alone in its cell on a clean face, where a film that grows is crowded and rough. Energies are electronic, with no zero-point energy unless they say so. The slab is Al56Ni56, with its lowest 56 atoms held, in a cell of 1.64 nm² by 25 Å, with a dipole correction. Its k-mesh is 2×2 shifted for structures and 3×3 for energies, which are extrapolated from a Gaussian smearing of 0.2 eV. Each energy had a search for lower electronic states. rev-vdW-DF2's also tested for a magnet, and the other methods have spin only where it found one. Wavenumbers are with the slab held still, so by the reduced mass the stretch of a bond to one of its atoms is too low, by up to about half where that atom is much the lighter. Reactants and products are each at their lowest found, and apart, from runs that aren't among those timed here. Atoms count as bonded within 1.22 times the sum of their covalent radii plus 0.1 Å, and hollows of different stacking aren't told apart.", "search": "The learned potential PET-MAD began 32 scans, and refined the lowest, which it also tried at 24 other places. Another learned potential climbed from 32 copies of the lowest tops. DFT tried 4 of the lowest paths, and a lower one may exist. Moves between sites and conformers are taken to be faster than the step. One calculator jumped between all these structures, which is the likely cause of any warning on its trajectory's energy.", "known_errors": ["Against 15 barriers of small molecules on Ru, Rh, Ir and NiAl, derived from measurements (three are those of functionals that match molecular beams, one of them RPBE), the mean absolute error was 0.41 eV (46% of the mean size) in rev-vdW-DF2, 0.50 (55%) in r²SCAN+rVV10, 0.35 (39%) in optB88-vdW and 0.16 (18%) in RPBE. On average rev-vdW-DF2 put the 7 from the gas 0.56 eV (77%) too low, the 5 splittings on the surface 0.29 eV (31%) too low and the 3 recombinations 0.28 eV (22%) too high. In rev-vdW-DF2, 29 differences between them of over 0.2 eV (0.87 on average) were 58% off, and 86% had the right sign. So rev-vdW-DF2 missed our pass mark (0.2 eV and 25%, with differences under 50% off and 85% right in sign). RPBE met it. Trends between faces are barely tested. No measured case had a halogen, a precursor or a large ligand, or was on Mo or a silicide.", "In all 26 whole reactions that were checked against tabulated enthalpies (of metal halides, carbonyls and RuO₄), all four methods put the way from the gaseous precursor to the film too far uphill, by a mean 1.6 to 1.9 eV a molecule (47% to 57% of the mean size). Their spread doesn't show this error, and how it's shared among the steps is unknown.", "A random 162 steps were searched again on PET-MAD alone, about three times as hard and from another seed. In rev-vdW-DF2 its top was over 0.1 eV lower (about 14% of a typical barrier) in 24, and that much higher in 11. Only 10 of the lower ones were converged saddles that lead to the products, and those were at most 0.5 eV lower.", "As a test of the program alone, VASP made r²SCAN+rVV10 single points on the same structures for 1099 steps of smaller fragments without spin. Its barriers differed from our DFT code's by a mean 0.004 eV (0.6% of their mean size), and by at most 0.03."], "outcome": "The top is a saddle that was converged on DFT's forces, with a negative curvature along its mode. DFT relaxations from its two sides gave the structures before and after it. Those could stop at 0.05 eV/Å, so either may be a shelf and no true minimum.", "top_above_the_reactants_eV": {"rev-vdW-DF2": 0.93, "r²SCAN+rVV10": 0.99, "optB88-vdW": 0.96, "RPBE": 1.34, "range": "0.41 eV, 39% of their mean size (0.06 eV without RPBE)"}, "reaction_energy_eV": {"rev-vdW-DF2": 0.26, "r²SCAN+rVV10": 0.37, "optB88-vdW": 0.26, "RPBE": 0.54, "range": "0.28 eV, 78% of their mean size (0.11 eV without RPBE)", "signs": "agree"}, "rates": {"about": "By transition-state theory, at kT/h over the highest in free energy of the top and the two sides, with no tunnelling, diffusion or count of equivalent paths. Where two fragments meet, a constant is per site, and is to be multiplied by both coverages. The adsorbate's atoms vibrate harmonically on a rigid slab, with imaginary modes and those under 50 cm⁻¹ raised to that, which understates the entropy of what is loosely bound.", "°C": [200, 300, 400], "forward": {"rev-vdW-DF2_zero_point_change_to_the_top_eV": -0.03, "rev-vdW-DF2_prefactor_over_the_top_at_300_°C_per_s": "1.3e+12", "log10_rate_constant_per_s": {"rev-vdW-DF2": [2.5, 4.2, 5.4], "r²SCAN+rVV10": [1.9, 3.7, 5.0], "optB88-vdW": [2.2, 4.0, 5.2], "RPBE": [-1.8, 0.6, 2.3], "range": [4.3, 3.6, 3.1], "range_without_RPBE": [0.6, 0.5, 0.4]}}, "backward": {"rev-vdW-DF2_zero_point_change_to_the_top_eV": -0.02, "rev-vdW-DF2_prefactor_over_the_top_at_300_°C_per_s": "1.7e+12", "log10_rate_constant_per_s": {"rev-vdW-DF2": [5.3, 6.5, 7.3], "r²SCAN+rVV10": [5.8, 7.0, 7.8], "optB88-vdW": [4.9, 6.2, 7.1], "RPBE": [3.9, 5.3, 6.4], "range": [1.9, 1.7, 1.4], "range_without_RPBE": [0.9, 0.8, 0.7]}}}, "in_rev-vdW-DF2": {"apart": {"Ni(iPr-amd)*": "Ni to 2 Al and 2 Ni; N to 1 Al", "Ni*": "Ni to 2 Al and 2 Ni", "iPr-amd*": "N to 1 Al (×2)"}, "along_the_path": {"before": {"eV_against_the_top_on_the_structures_mesh": -0.15, "parting_Ni1–N7_Å": 2.01, "bonded": "Ni to 2 Al and 2 Ni; N to 1 Al; N to 1 Ni"}, "top": {"eV_against_the_top_on_the_structures_mesh": 0.0, "parting_Ni1–N7_Å": 2.64, "bonded": "Ni to 2 Al and 2 Ni; N to 1 Al; N to 1 Ni"}, "after": {"eV_against_the_top_on_the_structures_mesh": -0.11, "parting_Ni1–N7_Å": 3.67, "bonded": "Ni to 2 Al and 2 Ni; N to 1 Al; N to 1 Ni"}}, "at_the_top": {"bonds_to_the_slab_Å": {"Ni1–Ni(s)": [2.26, 2.42], "Ni1–Al(s)": [2.35, 2.73], "N7–Al(s)": [1.96], "N18–Ni(s)": [2.04]}, "own_bonds_Å": {"C2–C6": 1.52, "C6–N7": 1.36, "N7–C8": 1.5, "C8–C10": 1.53, "C8–C14": 1.53, "C6–N18": 1.33, "N18–C19": 1.5, "C19–C21": 1.53, "C19–C25": 1.52}, "bader_charge_e": -1.16, "bader_charges_e": {"Ni1": -0.41, "C2": 0.01, "C6": 0.98, "N7": -1.32, "C8": 0.3, "C10": 0.02, "C14": 0.01, "N18": -1.08, "C19": 0.33, "C21": 0.01, "C25": 0.01}, "work_function_eV": {"clean": 4.87, "with_it": 3.85}, "d_band_centre_of_the_bonded_atoms_when_clean_eV": -1.54, "largest_move_of_a_slab_atom_Å": 0.39, "wavenumbers_cm-1": "59i 58 60 66 83 104 119 129 145 156 162 171 200 206 208 227 246 254 275 306 334 387 401 433 458 488 514 586 679 773 802 864 886 893 910 923 929 988 1002 1016 1081 1098 1118 1125 1146 1155 1274 1287 1306 1337 1340 1346 1358 1363 1366 1390 1393 1408 1412 1414 1426 1431 1432 1437 1442 1465 1469 2680 2814 2857 2916 2929 2960 2962 2966 2971 2995 2995 3001 3004 3005 3008 3028 3103", "structure_Å": "Ni1 0.00 0.00 1.46; C2 1.93 1.62 4.20; H3 0.92 1.25 4.35; H4 2.10 2.42 4.94; H5 2.62 0.80 4.43; C6 2.11 2.09 2.76; N7 0.98 2.37 2.05; C8 -0.21 2.98 2.73; H9 -0.81 3.33 1.85; C10 0.14 4.25 3.50; H11 -0.79 4.78 3.77; H12 0.75 4.93 2.88; H13 0.69 4.04 4.43; C14 -1.15 2.05 3.49; H15 -1.18 1.04 3.03; H16 -2.17 2.45 3.44; H17 -0.89 1.93 4.56; N18 3.31 2.13 2.20; C19 4.45 2.07 3.16; H20 4.03 2.23 4.16; C21 5.16 0.71 3.21; H22 5.84 0.68 4.07; H23 4.44 -0.12 3.30; H24 5.77 0.52 2.31; C25 5.42 3.23 2.97; H26 4.88 4.20 3.01; H27 6.17 3.22 3.77; H28 5.95 3.19 2.01; Al(s) 1.14 -2.05 0.07; Al(s) -1.24 1.23 -0.10; Ni(s) 1.31 0.38 -0.34; Ni(s) -1.26 -1.32 -0.14; Al(s) 1.16 2.89 0.16; Ni(s) 3.59 2.14 0.18"}}, "notes": ["Whatever has over nine atoms other than H is in a wider cell than the rest. Each energy is taken against its own cell's clean slab."], "run_times": ["a search for a fragment's poses with the learned potential PET-MAD (140 atoms): 1,262 s on 16 vCPUs (AMD EPYC).", "a search for a step's saddles with the learned potential PET-MAD (140 atoms): 3,162 s on 16 vCPUs (AMD EPYC).", "rev-vdW-DF2 search for a saddle and its ends in our DFT code, with the learned potential PET-MAD choosing the steps, 2 runs (140 atoms): 1,910 to 2,629 s each on 16 vCPUs (Intel Xeon).", "rev-vdW-DF2 relaxation of a slab in our DFT code (112 atoms): 39 s on 16 vCPUs (AMD EPYC).", "rev-vdW-DF2 single point on a slab in our DFT code, with a search for lower electronic states, 3 runs (112 to 140 atoms): 30 to 540 s each on 16 vCPUs (AMD EPYC, Intel Xeon).", "r²SCAN+rVV10 single point on a slab in our DFT code, with a search for lower electronic states, 2 runs (112 to 140 atoms): 181 to 590 s each on 16 vCPUs (AMD EPYC, Intel Xeon).", "optB88-vdW single point on a slab in our DFT code, with a search for lower electronic states, 2 runs (112 to 140 atoms): 49 to 173 s each on 16 vCPUs (AMD EPYC).", "RPBE single point on a slab in our DFT code, with a search for lower electronic states, 2 runs (112 to 140 atoms): 39 to 87 s each on 16 vCPUs (AMD EPYC).", "searches for saddles and their ends with a learned potential, and not DFT (140 atoms): 20 s on one shared H100.", "rev-vdW-DF2 force constants of an adsorbate by finite differences in our DFT code, 5 runs (140 atoms): 919 to 1,394 s each on 16 vCPUs (AMD EPYC, Intel Xeon)."]}